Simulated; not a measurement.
{"formula": "NaAlTe2", "space_group": "I4/mcm", "property": "band gap under pressure", "method": {"name": "r²SCAN+rVV10, from cells of slightly less and more volume with the shape and atoms relaxed, at 0 K", "program": "dft", "known_error": "In our tests of r²SCAN on nine mostly stiff crystals without moments, the gap's dE/d ln V was on average 1.0 eV from the measured one and its dE/dP 7 meV per GPa, though a soft crystal's error per GPa can be many times that."}, "notes": ["The slopes leave out spin–orbit coupling, which can change them.", "The remaining notes are on the crystal's structure and ground state.", "The gap in r²SCAN+rVV10 is typically 20 to 30% too narrow, by our tests."], "caution": "Some of these results are doubtful; see the notes after them.", "structure": {"cell": {"a": 8.2, "c": 6.823}, "sites": [["Na", "4a", 0, 0, 0.25], ["Al", "4b", 0, 0.5, 0.25], ["Te", "8h", 0.1738, 0.6738, 0]], "relaxed_in": "r²SCAN+rVV10", "starting_structure": "a calculated one from the Materials Project"}, "values": {"gap_slope_with_pressure_meV_per_GPa": -29.1, "gap_slope_with_log_volume_eV": 0.76, "least_direct_gap_slope_with_log_volume_eV": 0.62, "hydrostatic_bulk_modulus_GPa": 26.1}, "ground_state": {"method": "r²SCAN+rVV10", "program": "dft", "energy_above_hull_meV_per_atom": 0, "band_gap_eV": 1.73, "band_gap_with_spin_orbit_eV": 1.65, "magnetic_order": "none"}, "notes_on_the_results": {"notes": ["With 2% less and more volume (steps of 0.02 in ln V), and the shape and atoms relaxed, the pressure changes by +0.54 and −0.50 GPa, which is a bulk modulus of 26.1 GPa. Each 1% of volume changes a by 0.40% and c by 0.20%.", "The r²SCAN+rVV10 gap changes by −18 meV when squeezed and by +12 meV when stretched, so dE/d ln V is 0.76 eV and dE/dP is −29.1 meV per GPa.", "The least direct gap changes by −13 meV when squeezed and by +12 meV when stretched, so its dE/d ln V is 0.62 eV and its dE/dP is −23.7 meV per GPa.", "Its elastic constants didn't settle whether the structure is mechanically stable, and these results are for it with its symmetry kept.", "A slope of under 1 eV in the volume is within the method's error, so even its sign is unsure."]}, "run_times": {"this_property": ["r²SCAN+rVV10 relaxation in a fixed cell, 5 runs (8 atoms, 192 k-points): from 6 s (1 step) to 12 s (3 steps) on 16 vCPUs (AMD EPYC), summing to 43 s.", "r²SCAN+rVV10 single point with band energies, 3 runs (8 atoms, 45 k-points): from 10 s (bands at 39 k-points) to 12 s (bands at 38 k-points) on 4 vCPUs (AMD EPYC), summing to 32 s.", "Together these used 14 vCPU-minutes."]}}